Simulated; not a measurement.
{"formula": "LaVO4", "space_group": "I4_1/amd", "property": "phonon spectrum", "method": {"name": "harmonic phonons by finite displacements in r²SCAN", "program": "The DFT code for the forces and phonopy 4.13 for the dynamical matrices, with our own scripts for the force constants, their interpolation and the sums", "known_error": "In our tests of r²SCAN on insulators without moments, the highest optical frequency at Γ, without any longitudinal shift, was typically 1.3% from the measured one (91 crystals) and the entropy at 298 K 1.2% (62), with nine in ten within about 6 and 4%, but one soft polar mode was 30% too low. Those tests had phonopy's usual interpolation, and not this one, which hasn't been tested against measurement. It's least sure for the softest sound waves, which it can make too stiff or too soft, and so for the displacements, above all in layers, chains or molecules."}, "notes": ["The force constants are from frozen waves at 4 distinct wavevectors, on a superlattice that is at least 12 Å across.", "The LO–TO splitting is from Born charges and ε∞ found by perturbation theory with r²SCAN.", "The optical frequencies at Γ are without the shift of the longitudinal modes.", "The sums over the modes are given whether or not the crystal survives to each temperature, and leave out anharmonicity and thermal expansion.", "An instability between the calculated wavevectors could be missed, as could a weak one to a uniform strain.", "The Debye temperature is that of a Debye spectrum with the same mean frequency, and can lie far from the usual one, which rests on the sound waves.", "Wavevectors q are in the reciprocal axes of the conventional cell.", "The remaining notes are on the crystal's structure and ground state.", "In our tests on thirteen oxides of pentavalent V, the gap in r²SCAN was from 13% narrower than the measured one to 30% wider, and more often wider."], "structure": {"origin_choice": 2, "cell": {"a": 7.468, "c": 6.542}, "sites": [["La", "4a", 0, 0.75, 0.125], ["V", "4b", 0, 0.25, 0.375], ["O", "16h", 0, 0.0731, 0.2087]], "relaxed_in": "r²SCAN", "starting_structure": "a calculated one from the Materials Project"}, "values": {"has_imaginary_modes": false, "highest_frequency_cm-1": 942, "optical_frequencies_at_gamma_cm-1": [84, 112, 112, 121, 149, 149, 154, 157, 157, 214, 222, 222, 228, 249, 249, 267, 303, 303, 330, 368, 368, 375, 437, 446, 462, 774, 774, 794, 796, 807, 807, 875, 883], "highest_longitudinal_frequency_at_gamma_cm-1": 942, "frequencies_at_zone_boundary_cm-1": {"q = (0, 0, 1)": [33, 33, 94, 94, 132, 132, 145, 145, 154, 154, 157, 157, 221, 221, 235, 235, 243, 243, 287, 287, 303, 303, 354, 354, 401, 401, 471, 471, 767, 767, 821, 821, 868, 868, 874, 874], "q = (1/2, 0, 1/2)": [60, 95, 108, 110, 114, 126, 130, 143, 168, 169, 171, 183, 217, 229, 232, 241, 255, 265, 280, 303, 320, 326, 339, 346, 388, 393, 440, 491, 776, 781, 783, 802, 821, 871, 878, 930], "q = (1/2, 1/2, 0)": [78, 78, 110, 110, 131, 131, 138, 138, 144, 144, 170, 170, 216, 216, 237, 237, 244, 244, 295, 295, 329, 329, 332, 332, 418, 418, 449, 449, 788, 788, 801, 801, 863, 863, 887, 887]}, "dispersion_cm-1": {"(ζ, 0, 0)": {"ζ = 0": [0, 0, 0, 84, 112, 112, 121, 149, 149, 154, 157, 202, 214, 222, 222, 228, 249, 267, 279, 303, 304, 330, 368, 368, 375, 437, 446, 462, 774, 794, 796, 807, 807, 875, 883, 910], "ζ = 1/2*": [27, 63, 102, 116, 124, 124, 126, 135, 149, 155, 156, 184, 216, 221, 226, 235, 245, 251, 278, 304, 310, 328, 330, 362, 395, 427, 449, 466, 773, 791, 800, 815, 837, 874, 877, 897], "ζ = 1": [33, 33, 94, 94, 132, 132, 145, 145, 154, 154, 157, 157, 221, 221, 235, 235, 243, 243, 287, 287, 303, 303, 354, 354, 401, 401, 471, 471, 767, 767, 821, 821, 868, 868, 874, 874]}, "(ζ, ζ, 0)": {"ζ = 0": [0, 0, 0, 84, 112, 112, 121, 149, 149, 154, 157, 202, 214, 222, 222, 228, 249, 267, 279, 303, 304, 330, 368, 368, 375, 437, 446, 462, 774, 794, 796, 807, 807, 875, 883, 910], "ζ = 1/4*": [45, 62, 78, 101, 107, 117, 132, 144, 151, 151, 160, 194, 215, 220, 227, 228, 248, 267, 275, 311, 311, 319, 353, 356, 390, 439, 441, 458, 778, 795, 795, 807, 827, 877, 878, 905], "ζ = 1/2": [78, 78, 110, 110, 131, 131, 138, 138, 144, 144, 170, 170, 216, 216, 237, 237, 244, 244, 295, 295, 329, 329, 332, 332, 418, 418, 449, 449, 788, 788, 801, 801, 863, 863, 887, 887]}, "(0, 0, ζ)": {"ζ = 0": [0, 0, 0, 84, 112, 112, 121, 149, 149, 154, 157, 157, 222, 222, 228, 249, 249, 267, 303, 303, 327, 330, 368, 368, 375, 442, 446, 462, 774, 774, 794, 807, 807, 875, 883, 942], "ζ = 1/2*": [66, 66, 90, 90, 102, 128, 128, 154, 170, 171, 173, 173, 210, 229, 229, 254, 265, 265, 274, 311, 315, 315, 340, 340, 382, 394, 441, 504, 780, 782, 782, 805, 805, 878, 879, 934], "ζ = 1": [33, 33, 94, 94, 132, 132, 145, 145, 154, 154, 157, 157, 221, 221, 235, 235, 243, 243, 287, 287, 303, 303, 354, 354, 401, 401, 471, 471, 767, 767, 821, 821, 868, 868, 874, 874]}}, "density_of_states": {"bin_width_cm-1": 50, "percent_of_modes": [1, 6, 17, 10, 12, 8, 11, 5, 5, 3, 0, 0, 0, 0, 0, 9, 5, 7, 2]}, "mean_frequency_cm-1": 368, "mean_frequency_by_element_cm-1": {"La": 137, "V": 425, "O": 411}, "debye_temperature_of_the_mean_frequency_K": 705, "widest_gap_cm-1": 262, "branch_groups": [{"branches": 12, "range_cm-1": [0, 202], "kinetic_energy_percent": {"La": 44, "O": 40, "V": 16}}, {"branches": 12, "range_cm-1": [210, 368], "kinetic_energy_percent": {"O": 81, "V": 13}}, {"branches": 4, "range_cm-1": [375, 505], "kinetic_energy_percent": {"O": 87, "V": 13}}, {"branches": 8, "range_cm-1": [767, 942], "kinetic_energy_percent": {"O": 74, "V": 25}}], "zero_point_energy_meV_per_atom": 68.4, "vibrational_free_energy_meV_per_atom": {"50 K": 68, "100 K": 66, "200 K": 56, "298 K": 37, "600 K": -54, "1000 K": -230}, "vibrational_entropy_J_per_K_mol_atoms": {"50 K": 1.5, "100 K": 5.8, "200 K": 14.4, "298 K": 21.3, "600 K": 36.0, "1000 K": 48.0}, "isochoric_heat_capacity_J_per_K_mol_atoms": {"50 K": 3.5, "100 K": 9.2, "200 K": 15.6, "298 K": 18.8, "600 K": 22.8, "1000 K": 24.1}, "isochoric_specific_heat_at_298_K_J_per_g_K": 0.445, "mean_on_site_force_constant_N_per_m": {"La": 191, "V": 804, "O": 225}, "rms_displacement_along_one_axis_at_298_K_Å": {"La": 0.076, "V": 0.075, "O": 0.105}, "rms_displacement_along_one_axis_at_0_K_Å": {"La": 0.033, "V": 0.038, "O": 0.063}, "rms_displacement_by_axis_at_298_K_Å": {"La": {"c": 0.064, "perpendicular to c": 0.082}, "V": {"c": 0.06, "perpendicular to c": 0.081}, "O": {"c": 0.089, "perpendicular to c": 0.112}}}, "measured": ["Measured on LaVO4 (monoclinic monazite, P21/c): highest zone-centre phonon 874.1 cm⁻¹ (powder, 300 K, Raman spectroscopy).", "Measured on LaVO4 (monazite, P21/c): highest zone-centre phonon 881 cm⁻¹ (infrared).", "Measured on LaVO4 (P21/c): highest zone-centre phonon 882 cm⁻¹ (single crystal, polarized Raman)."], "ground_state": {"method": "r²SCAN", "program": "dft", "energy_above_hull_meV_per_atom": 0, "magnetic_order": "none"}, "notes_on_the_results": {"notes": ["For the interpolation, each force constant, apart from the dipoles' part, which is summed by Ewald's method, is shared among its pair's periodic images, with weights that fall as the seventh power of their distance, and the shares are then adjusted to meet Born and Huang's conditions of rotational invariance and zero stress. That leaves the modes at the superlattice's own wavevectors as they were calculated.", "The zone's boundary is listed only where a wave doubles the cell. The softest mode there has 61% of its kinetic energy on La, 21% on O and 18% on V, and moves the atoms mostly perpendicular to c. La moves furthest.", "The dispersion's lines are in the reciprocal axes of the conventional cell, and run from Γ up to the wave that doubles the primitive cell. A point with * is interpolated, which is least sure for the lowest branches, and can make a real mode imaginary, or an imaginary one real. At ζ = 0 the longitudinal modes have their shift for that direction."]}, "run_times": {"this_property": ["r²SCAN single point, 9 runs (12 atoms, 128 k-points): 6 to 33 s each on 4 vCPUs (AMD EPYC), summing to 3.9 min.", "r²SCAN single point, 19 runs (24 atoms): from 13 s to 42 s (both of those: 64 k-points) on 16 vCPUs, summing to 9.7 min.", "r²SCAN DFPT permittivity and Born charges with their ground state (12 atoms, 45 k-points): 54 s on 4 vCPUs (AMD EPYC).", "phonopy, phonon spectrum and thermal properties from given force constants (12 atoms): 4 s on 4 vCPUs (AMD EPYC).", "phonopy, phonon spectrum and thermal properties from given force constants (12 atoms): 40 s on 1 vCPU (Intel Xeon).", "phonopy, phonon density of states from given force constants (12 atoms): 12 s on 1 vCPU (Intel Xeon).", "phonopy, phonon dispersion from given force constants (12 atoms): 1 s on 1 vCPU (Intel Xeon).", "Together these used 2.9 vCPU-hours."]}}